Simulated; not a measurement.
{"formula": "EuRuO4", "space_group": "Pbcn", "property": "magnetic ground state among collinear orders", "method": {"name": "r²SCAN", "program": "dft", "known_error": "On compounds whose moments are Eu's in our tests, it told rightly whether a magnet has a net moment or is an antiferromagnet in 40 of 65, gave a net moment to 25 of the 51 antiferromagnets, and gave moments to all 6 that have no magnetic order. Its competing phases and elements may have used any of our builds. Put on one zero, their energies agreed within 0.13 meV per atom in nine of ten, but about one magnetic run in fifty ended in another state."}, "notes": ["The moments are spins alone, and a site's is that within a sphere whose radius is about 0.4 of its atom's shortest bond. That holds only a third to three quarters of a 4d or 5d ion's spin.", "A label such as O1 counts that element's sites, in the structure's order.", "r²SCAN puts Eu's filled 4f levels too high, which narrows the gap of a compound of divalent Eu or closes it, and its volume can be 5% too small. It also binds trivalent Eu too weakly, by about 0.6 eV for each Eu atom beyond its usual error, in our test against measurement.", "Beside the open 4f shell of trivalent Ce, Eu or Yb, the gap in r²SCAN usually opens at the 4f levels, and was 4 to 8 times too narrow in our tests on five oxides."], "caution": "Some of these results are doubtful; see the notes after them.", "values": {"magnetic_order": "antiferromagnetic", "kind_of_order_is_decided_in_this_method": true, "net_moment_μB_per_formula_unit": 0.0, "site_moments_μB": {"Eu": [6.06, -6.06], "Ru": [1.36, -1.36], "O1": [0.04, -0.04], "O2": [0.19, -0.19]}, "list_of_orders": [{"order": "the ground state's order (spins opposed in all of the Ru–Ru pairs at 3.05 Å, none at 5.23 Å, all at 5.77 Å, all of the Eu–Eu pairs at 4.21 Å and all at 4.80 Å)", "energy_meV_per_magnetic_atom": -40}, {"order": "spins opposed in all of the Ru–Ru pairs at 3.05 Å, none at 5.23 Å, all at 5.77 Å, half of the Eu–Eu pairs at 4.21 Å and half at 4.80 Å", "energy_meV_per_magnetic_atom": -30}, {"order": "spins opposed in all of the Ru–Ru pairs at 3.05 Å, all at 5.23 Å, half at 5.77 Å, half of the Eu–Eu pairs at 4.21 Å and none at 4.80 Å", "energy_meV_per_magnetic_atom": -27}, {"order": "parallel spins", "energy_meV_per_magnetic_atom": 0}, {"order": "Eu opposed to Ru", "energy_meV_per_magnetic_atom": 23}]}, "structure": {"cell": {"a": 5.184, "b": 12.388, "c": 5.055}, "sites": [["Eu", "4c", 0, 0.1645, 0.25], ["Ru", "4c", 0, 0.4293, 0.25], ["O", "8d", 0.2046, 0.4548, 0.564], ["O", "8d", 0.218, 0.3216, 0.1132]], "relaxed_in": "r²SCAN", "starting_structure": "a guess, made by putting other elements into another crystal's structure, and relaxing or resizing it with learned potentials"}, "ground_state": {"method": "r²SCAN", "program": "dft", "energy_above_hull_meV_per_atom": 0}, "notes_on_the_results": {"notes": ["By their coarse meshes of k-points, the list's energies can be several meV off.", "Its Eu has a moment of about 6 μB, which marks it as trivalent, or nearly so. The real trivalent ion has no moment in its ground state, since its orbital moment, which is left out here, cancels its spin. r²SCAN also puts its one empty majority-spin 4f level at or just above the Fermi level, which closes any real gap or makes it far too narrow.", "Ru spins are opposed in all of the Ru–Ru pairs at 3.08 Å. Eu spins are opposed in all of the Eu–Eu pairs at 4.19 Å and in all at 4.79 Å. The spins form (010) layers 1.2 to 2.1 Å apart, two up and two down.", "This is the lowest state found from 56 collinear starts. The list's distances and energies, per Eu or Ru atom, are from rougher runs with fewer k-points, on the structure relaxed from parallel spins. With the two compared states relaxed and with the full k-points, this state lies 48 meV per Eu or Ru atom below parallel spins. The list leaves out further states, from −27 up. In the list, the states at 0 and +23 are metals.", "The ground state leaves out spin–orbit coupling, which is strong on Ru, and can change or remove the moments, and with them the order and any gap."]}}